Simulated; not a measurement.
{"formula": "Ba5Ta4O15", "space_group": "P-3m1", "property": "lattice thermal conductivity", "of": {"temperature_K": 300}, "method": {"name": "the phonons' Boltzmann equation with three-phonon, four-phonon and isotope scattering, and wave-like tunnelling between branches, on forces from r²SCAN", "program": "The DFT code, phono3py 4.13 and FourPhonon 1.3, with our own scripts for the force constants", "known_error": "In our test of r²SCAN near 300 K on 44 crystals that are bonded in three dimensions, it lay typically 13% above single crystals' measured values and 50% above polycrystals', and one in ten was off by a factor of 2."}, "notes": ["The conductivity is a mean over directions, for the perfect lattice as it is at 0 K, whether or not that survives to this temperature.", "The force constants were fitted to the forces in 58 randomly displaced supercells, with Born charges found by perturbation theory with r²SCAN.", "The strongest bonds set the cubic forces' share, which says little of a loosely held atom.", "The carriers' medians are weighted by the heat that each mode carries, and that of the free path needn't be the product of the other two. These medians follow whichever modes still carry the heat, so more scattering can raise them.", "Branches are counted from the lowest at each wavevector.", "The phonons' mesh has 243 wavevectors, and a listed mode's share of the heat is that of all its equivalent wavevectors together. The modes nearest Γ also stand for the longer waves that the mesh misses, so their shares, and those of the lowest frequencies, depend on the mesh.", "Tunnelling between branches is in the conductivity, and is left out of the shares of the heat and of the medians. Tunnelling isn't calculated again for any figure in grains, with one isotope or without four-phonon scattering.", "The grains' walls are taken to scatter every phonon.", "Wavevectors q are in the reciprocal axes of the conventional cell.", "The values leave out spin–orbit coupling.", "The remaining notes are on the crystal's structure and ground state.", "In a wide-gap oxide of Ti, V, Nb, Ta, Mo or W, the gap in r²SCAN is typically 0 to 15% below the measured edge of absorption, by our tests.", "With spin–orbit coupling a gap in r²SCAN is usually too narrow, so it needn't be nearer the real one than the gap without."], "values": {"conductivity_W_per_m_K": 3.4, "conductivity_by_axis_W_per_m_K": {"a": 3.9, "b": 3.9, "c": 2.4}, "isotopically_pure_conductivity_W_per_m_K": 3.4, "conductivity_in_100_nm_grains_W_per_m_K": 2.7, "lattice_thermal_diffusivity_mm2_per_s": 1.5, "isochoric_heat_capacity_MJ_per_m3_K": 2.33, "heat_carriers": {"median_free_path_nm": 13, "median_speed_km_per_s": 2.4, "median_lifetime_ps": 6.4, "percent_of_heat_capacity_that_carries_half_the_heat": 1.2}, "frequency_below_which_heat_is_carried_cm-1": {"50%": 59, "90%": 314}, "percent_of_heat_by_frequency_cm-1": {"0 to 50": 45, "50 to 100": 22, "100 to 150": 10, "150 to 200": 4, "200 to 250": 3, "250 to 300": 4, "300 to 350": 5, "350 to 400": 3, "over 400": 3}, "percent_of_heat_by_branch": {"1": 15, "2": 20, "3": 16, "4": 6, "5": 5, "6": 2, "7 to 72": 36}, "modes_that_carry_the_most_heat": [{"branch": 3, "at": "q = (1/9, 0, 0)", "equivalent_wavevectors": 6, "frequency_cm-1": 41, "speed_km_per_s": 5.3, "lifetime_ps": 22, "percent_of_heat": 9.6}, {"branch": 2, "at": "q = (1/9, 0, 0)", "equivalent_wavevectors": 6, "frequency_cm-1": 23, "speed_km_per_s": 3.0, "lifetime_ps": 31, "percent_of_heat": 4.4}, {"branch": 1, "at": "q = (1/9, 0, 0)", "equivalent_wavevectors": 6, "frequency_cm-1": 21, "speed_km_per_s": 3.0, "lifetime_ps": 27, "percent_of_heat": 3.8}, {"branch": 2, "at": "q = (1/9, 0, 1/3)", "equivalent_wavevectors": 6, "frequency_cm-1": 34, "speed_km_per_s": 2.5, "lifetime_ps": 31, "percent_of_heat": 3.5}, {"branch": 1, "at": "q = (0, 1/9, 1/3)", "equivalent_wavevectors": 6, "frequency_cm-1": 33, "speed_km_per_s": 2.4, "lifetime_ps": 29, "percent_of_heat": 3.0}, {"branch": 3, "at": "q = (0, 0, 1/3)", "equivalent_wavevectors": 2, "frequency_cm-1": 44, "speed_km_per_s": 4.1, "lifetime_ps": 21, "percent_of_heat": 2.8}, {"branch": 2, "at": "q = (0, 1/9, 1/3)", "equivalent_wavevectors": 6, "frequency_cm-1": 37, "speed_km_per_s": 2.9, "lifetime_ps": 15, "percent_of_heat": 2.2}, {"branch": 1, "at": "q = (1/9, 1/9, 1/3)", "equivalent_wavevectors": 12, "frequency_cm-1": 43, "speed_km_per_s": 2.4, "lifetime_ps": 14, "percent_of_heat": 2.1}], "heat_capacity_weighted_anharmonic_linewidth_percent_of_frequency": 1.9, "cubic_forces_at_classical_thermal_displacements_percent_of_harmonic": 15, "four_phonon_percent_of_heat_carrying_phonons_scattering": 8, "tunnelling_percent_of_conductivity": 13}, "structure": {"cell": {"a": 5.8, "c": 11.849}, "sites": [["Ba", "1a", 0, 0, 0], ["Ba", "2d", "1/3", "2/3", 0.2114], ["Ba", "2d", "1/3", "2/3", 0.5679], ["Ta", "2c", 0, 0, 0.3137], ["Ta", "2d", "1/3", "2/3", 0.8962], ["O", "3e", 0.5, 0, 0], ["O", "6i", 0.1633, 0.8367, 0.3859], ["O", "6i", 0.1689, 0.8311, 0.8093]], "relaxed_in": "r²SCAN", "starting_structure": "a measured one from the Crystallography Open Database"}, "ground_state": {"method": "r²SCAN", "program": "dft", "energy_above_hull_meV_per_atom": 0, "magnetic_order": "none"}, "notes_on_the_results": {"notes": ["The conductivity would be 8% higher without four-phonon scattering, and 1% lower in the relaxation-time approximation.", "Our own correction for the longest sound waves, which phono3py's mesh samples poorly, gives 12% of the conductivity.", "A separate calculation of its harmonic spectrum, by frozen waves, found no imaginary mode at its own wavevectors."]}, "run_times": {"this_property": ["Drawing of randomly displaced supercells: 1 s on 4 vCPUs (AMD EPYC).", "r²SCAN single point, 58 runs: from 11 s (72 atoms, 4 k-points) to 91 s (120 atoms, 6 k-points) on 16 vCPUs, summing to 32 min.", "r²SCAN single point, 4 runs (72 atoms, 3 k-points): 20 to 40 s each on 4 vCPUs, summing to 1.8 min.", "r²SCAN DFPT permittivity and Born charges with their ground state (24 atoms, 36 k-points, 48-point k-mesh for the field's response in a reduced basis): 3.2 min on 16 vCPUs (Intel Xeon).", "phono3py and FourPhonon, phonon Boltzmann transport with three-phonon scattering and randomly sampled four-phonon processes, after a fit of force constants to given forces (24 atoms, 243 three-phonon q-points): 3.2 min on 16 vCPUs (Intel Xeon).", "Together these used 10 vCPU-hours."]}}